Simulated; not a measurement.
{"formula": "C7H10N2O6", "space_group": "P2_1", "property": "effective masses", "method": {"name": "r²SCAN+rVV10 without spin–orbit coupling or phonons, as the bare bands' conductivity masses, averaged over each edge's carriers at 300 K", "program": "The DFT code and BoltzTraP2 26.3.1"}, "notes": ["A carrier's mass is the harmonic mean over directions.", "The distance to the next band is the least at one k-point, among the states within 0.1 eV of the edge.", "A density-of-states mass gives the effective density of states at 300 K, and can lie under the conductivity mass where a band isn't parabolic.", "Values are capped at 50 mₑ. A heavier mass is only rough, and the interpolation's noise can make it far too light.", "Coordinates of k are in the reciprocal axes of the conventional cell.", "The remaining notes are on the crystal's structure and ground state.", "In a crystal of molecules, the gap in r²SCAN+rVV10 was typically 35 to 45% narrower than by G₀W₀ in our tests."], "structure": {"cell": {"a": 7.554, "b": 6.656, "c": 8.882, "beta": 102.47}, "sites": [["C", "2a", 0.0229, 0, 0.2094], ["C", "2a", 0.0697, 0.3015, 0.7632], ["C", "2a", 0.2009, 0.9551, 0.161], ["C", "2a", 0.2492, 0.3492, 0.7209], ["C", "2a", 0.317, 0.8628, 0.673], ["C", "2a", 0.4108, 0.4808, 0.33], ["C", "2a", 0.4319, 0.4846, 0.1818], ["H", "2a", 0.0201, 0.1749, 0.561], ["H", "2a", 0.0644, 0.5794, 0.887], ["H", "2a", 0.0962, 0.2169, 0.8719], ["H", "2a", 0.1744, 0.1603, 0.3711], ["H", "2a", 0.1811, 0.8044, 0.6376], ["H", "2a", 0.2976, 0.5247, 0.378], ["H", "2a", 0.3374, 0.8947, 0.9111], ["H", "2a", 0.3427, 0.5346, 0.0776], ["H", "2a", 0.4019, 0.8962, 0.4649], ["H", "2a", 0.489, 0.4585, 0.7951], ["O", "2a", 0.0485, 0.1184, 0.3445], ["O", "2a", 0.0419, 0.6894, 0.3541], ["O", "2a", 0.1913, 0.881, 0.0307], ["O", "2a", 0.2744, 0.3149, 0.5921], ["O", "2a", 0.3451, -0.0008, 0.2585], ["O", "2a", 0.3688, 0.4312, 0.8327], ["N", "2a", 0.3981, 0.9104, 0.817], ["N", "2a", 0.4319, 0.9028, 0.5827]], "relaxed_in": "r²SCAN+rVV10", "starting_structure": "a measured one from the Crystallography Open Database"}, "values": {"electron_mass_mₑ": 7.6, "electron_masses_by_direction_mₑ": {"at 18° from a": 3.5, "at 18° from the normal to the ab plane": 16, "along b": 20}, "electron_density_of_states_mass_mₑ": 8.9, "effective_density_of_conduction_states_at_300_K_per_cm3": 6.6e+20, "conduction_bottom_at": "Γ", "distance_to_the_next_conduction_band_eV": 0.0, "hole_mass_mₑ": 11, "hole_masses_by_direction_mₑ": {"along b": 6.0, "along a": 9.5, "normal to the ab plane": "over 50"}, "hole_density_of_states_mass_mₑ": 9.1, "effective_density_of_valence_states_at_300_K_per_cm3": 6.9e+20, "valence_top_at": "zone-boundary point k = (0, 0, 0.5)", "distance_to_the_next_valence_band_eV": 0.01}, "ground_state": {"method": "r²SCAN+rVV10", "program": "dft", "energy_above_hull_meV_per_atom": 189, "magnetic_order": "none"}, "notes_on_the_results": {"notes": ["The valence band comes within 0.02 eV of its top at Γ too.", "Holes, whose edge lies at the zone-boundary point k = (0, 0, 0.5): 5.95 mₑ along b, 9.46 along a and 230 normal to the ab plane, with a harmonic mean of 10.8. Their band comes within 0.02 eV of that edge at Γ, where the gap counts as direct. Their density-of-states mass, with all bands and valleys, is 9.12 mₑ. At the edge's own wavevector, the next band lies 0.07 eV lower. Among the states within 0.1 eV of the edge, that vertical distance falls to about 0.01 eV."], "on_the_method": {"known_error": "We have no test on crystals of molecules or on bands as narrow as its electrons' and holes', whose masses depend strongly on the functional, and whose real carriers often hop as small polarons."}}, "run_times": {"this_property": ["r²SCAN+rVV10 single point with band energies, 5 runs (50 atoms, 24 k-points): from 33 s (bands at 40 k-points) to 1.9 min (bands at 320 k-points) on 16 vCPUs (Intel Xeon), summing to 5.9 min.", "BoltzTraP2, band interpolation and Boltzmann transport (50 atoms, 10 bands, 326 irreducible k-points): 4 s on 4 vCPUs (Intel Xeon).", "Together these used 95 vCPU-minutes."]}}